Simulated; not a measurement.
{"formula": "HgF", "space_group": "I4/mmm", "property": "the formation energy and the cohesive energy", "method": {"name": "the RPA on formation and cohesion, starting from the crystal as relaxed in r²SCAN+rVV10", "program": "VASP 6.6.1", "as_run": ["VASP calculated the energy by the RPA, with exact exchange, on r²SCAN's orbitals, for the structure that r²SCAN+rVV10 relaxed, and moved no atom."], "by_quantity": ["formation energy, cohesive energy: RPA"], "in_general": "Exact exchange plus correlation in the random-phase approximation (RPA), on r²SCAN's orbitals, for the relaxed crystal, its elements and most free atoms, without vibrations. It takes metals and magnets. In our tests it missed 41 measured formation enthalpies by 0.05 eV per atom on average, and r²SCAN by 0.07. Twelve light insulators' cohesive energies were 0.1 to 0.4 eV per atom below the measurements in Goldzak et al. (2022). VASP gives the exchange and correlation energies. In a second check, our DFT code repeats them for the crystal and most elements, but no free atom. Our own scripts combine and extrapolate runs with several cutoffs, k-meshes, boxes and frozen cores.", "caveats": ["In our tests the RPA bound most nonmagnetic oxides and fluorides too weakly, usually by under 0.1 eV per atom, and at worst by about 0.2.", "The error is judged from the changes with the k-mesh and from tests against a second program. The cohesive energy's error also has an allowance for the free atoms, which is largest, and partly a guess, for an open d shell. Both errors leave out the RPA's own error.", "The RPA's orbitals, r²SCAN's and not PBEsol's, were chosen here partly because they matched measured energies and volumes slightly better, in tests that may have included this crystal."]}, "notes": ["VASP calculated the energy by the RPA, with exact exchange, on r²SCAN's orbitals, for the structure that r²SCAN+rVV10 relaxed, and moved no atom.", "The error is judged from the changes with the k-mesh and from tests against a second program. The cohesive energy's error also has an allowance for the free atoms, which is largest, and partly a guess, for an open d shell. Both errors leave out the RPA's own error. Between two forms of one formula the elements cancel, which usually leaves an error of 0.01 to 0.025 eV per atom. The calculations went as far as 64 k-points for HgF."], "structure": {"cell": {"a": 3.592, "c": 11.017}, "sites": [["Hg", "4e", 0, 0, 0.1148], ["F", "4e", 0, 0, 0.3105]], "relaxed_in": "r²SCAN+rVV10", "starting_structure": "a measured one from the Crystallography Open Database"}, "values": {"formation_energy_by_the_RPA_in_eV_per_atom": -1.25, "cohesive_energy_by_the_RPA_in_eV_per_atom": 1.82}, "notes_on_the_results": {"notes": ["Formation energy by the RPA: −1.25 ± 0.03 eV per atom, from solid Hg (space group R-3m) and F₂ molecules, whose energies were found beforehand. Solid Hg is as r²SCAN+rVV10 relaxed it.", "r²SCAN+rVV10 itself gives a formation energy of −1.377 eV per atom. In our tests the RPA bound most nonmagnetic oxides and fluorides too weakly, usually by under 0.1 eV per atom, and at worst by about 0.2.", "Cohesive energy by the RPA: 1.82 ± 0.07 eV per atom, from free atoms, without zero-point motion. For comparison, it gives 0.40 for solid Hg and 0.72 for F₂ molecules, in eV per atom.", "r²SCAN+rVV10 itself gives a cohesive energy of 2.19 eV per atom. On the same structure as the RPA, exact exchange alone gives 0.7 eV per atom."], "on_the_method": {"uncertainty_of_the_calculation": {"formation energy": "0.03 eV per atom", "cohesive energy": "0.07 eV per atom"}}}, "run_times": {"this_calculation": ["Choice of k-meshes: 1 s on 4 vCPUs (Intel Xeon).", "VASP, r²SCAN ground state, 3 runs (4 atoms): from 21 s (3×3×3 k-mesh) to 54 s (864 k-points) on 16 vCPUs, summing to 96 s.", "VASP, RPA@r²SCAN total energy with its ground state (4 atoms, 3×3×3 k-mesh, 540 eV cutoff, all bands, 360 eV response cutoff): 16 min on 32 vCPUs (AMD EPYC).", "VASP, RPA@r²SCAN total energy at reduced cutoffs with its ground state, 2 runs (4 atoms, 400 eV cutoff, bands to 220 eV, 150 eV response cutoff): 81 s (3×3×3 k-mesh) and 4.1 min (4×4×4 k-mesh) on 16 vCPUs (AMD EPYC).", "Together these used 10 vCPU-hours."]}}